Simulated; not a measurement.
{"formula": "Ca2Fe2O5", "space_group": "Pnma", "property": "relaxed structure and ground state", "method": {"name": "PBE0", "program": "dft", "in_general": "The crystal is relaxed with density functional theory in a plane-wave PAW code, using PBE0, a hybrid functional with a quarter of exact exchange, with spin. DFT starts from a learned potential's guess (PET-MAD or PET-OMat) where that lies near the starting structure, and from the starting structure too where the guess goes far. A few collinear magnetic orders are tried wherever a moment survives, and the relaxation keeps the starting symmetry unless such an order lowers it. All this is at 0 K, for perfectly ordered crystals, without zero-point energy, spin–orbit coupling, a Hubbard U or long-range dispersion forces. Here r²SCAN relaxes each crystal first and searches its magnetic orders. PBE0 then relaxes it again on a coarser k-mesh, and its energy is corrected to the usual mesh by the change that r²SCAN shows between the two. In HSE06, where we tested it, that leaves an error of about 2 meV per atom in an insulator, and up to 20 in a metal. Where both functionals give a crystal no moments and a gap of over 0.15 eV, and r²SCAN shows that the coarser mesh displaces its structure, that is corrected in the same way."}, "structure": {"cell": {"a": 5.44, "b": 14.681, "c": 5.586}, "sites": [["Ca", "8d", 0.0266, 0.1083, 0.4776], ["Fe", "4a", 0, 0, 0], ["Fe", "4c", 0.0533, 0.25, 0.935], ["O", "4c", 0.3987, 0.25, 0.8718], ["O", "8d", 0.0286, 0.6409, 0.9245], ["O", "8d", 0.2299, 0.5171, 0.27]], "relaxed_in": "PBE0", "starting_structure": "a measured one from the Crystallography Open Database", "before_relaxation": {"space_group": "Pnma", "cell": {"a": 5.425, "b": 14.784, "c": 5.593}, "sites": [["Ca", "8d", 0.0184, 0.1079, 0.4769], ["Fe", "4a", 0, 0, 0], ["Fe", "4c", 0.0538, 0.25, 0.9346], ["O", "4c", 0.4035, 0.25, 0.8797], ["O", "8d", 0.0267, 0.641, 0.9226], ["O", "8d", 0.2371, 0.5162, 0.2625]]}}, "values": {"volume_Å3_per_atom": 12.39, "density_g_per_cm3": 4.05, "formation_energy_eV_per_atom": -2.384, "band_gap_eV": 4.05, "least_direct_gap_eV": 4.13, "magnetic_order": "antiferromagnetic", "net_spin_moment_μB_per_formula_unit": 0.0, "largest_atomic_spin_moment_μB": 3.94}, "measured": ["Measured at 300 K: a = 5.425 Å, b = 14.784 Å and c = 5.593 Å (Kagomiya et al., Physical Chemistry Chemical Physics, 2017; COD 7229416). The relaxed volume is 0.6% smaller. In the measured cell, the relaxed fractional coordinates put every atom within 0.06 Å of its measured place."], "notes_on_the_results": {"notes": ["Relaxed Ca₂Fe₂O₅: space group Pnma, 36 atoms in the primitive cell, 12.39 Å³ per atom, 4.05 g/cm³", "Neighbours: Ca has 7 O (6 at 2.32 to 2.49 and 1 at 2.81 Å) [1 more O at 3.07 Å]. Fe1 has 6 O (2 at 1.97, 2 at 1.98 and 2 at 2.12 Å) [FeO₆ octahedron, angles 87 to 93°]. Fe2 has 4 O (2 at 1.84 and 2 at 1.91 Å) [FeO₄ tetrahedron, angles 105 to 121°]. O1 has 2 Fe at 1.91 Å (127° apart) and 2 Ca at 2.35 Å. O2 has 2 Fe at 1.84 and 2.12 Å and 2 Ca at 2.32 and 2.48 Å. O3 has 2 Fe at 1.97 and 1.98 Å (163° apart) and 4 Ca (3 at 2.39 to 2.49 and 1 at 2.81 Å). The shortest Ca–Fe distance is 3.03 Å, Ca–Ca 3.20 Å and Fe–Fe 3.42 Å.", "Formation energy: −2.384 eV per atom, from fcc Ca (space group Fm-3m), ferromagnetic bcc Fe (space group Im-3m) and O₂ molecules.", "Magnetism: antiferromagnetic, with no net moment. Spins are opposed in all of the Fe2–Fe2 pairs at 3.42 Å and in all of the Fe1–Fe2 pairs at 3.70 Å. The spins form alternating (120) layers, 2.2 Å apart. The pairs that O bridges at over 140° are Fe–O–Fe at 3.90 Å (163°), all opposed. The moments within atomic spheres, whose radii are about 0.4 of each atom's shortest bond and so grow with it, are Fe1 ±3.94, Fe2 ±3.71, O2 ±0.12 μB. r²SCAN searched the magnetic orders from 33 collinear starts, and its best with opposed spins was then relaxed in PBE0, as were parallel spins. In PBE0 it lies 218 meV per Fe below them. In r²SCAN itself, the best order with opposed spins lies 304 meV per Fe below parallel spins.", "r²SCAN had relaxed the crystal to 12.33 Å³ per atom.", "Band gap (PBE0): 4.05 eV, indirect, from the zone-boundary point k = (0, 0, 0.5) to the zone-boundary point k = (0.5, 0, 0). The least direct gap is 4.13 eV, at the zone-boundary point k = (0, 0, 0.5). On this structure r²SCAN's gap is 1.31 eV, and its least direct gap is 1.38 eV. Here k is in the reciprocal axes of the conventional cell."]}, "run_times": {"this_calculation": ["The learned potential PET-OMat, first guess at the structure, which DFT may not use (36 atoms): 10 s on 4 vCPUs (AMD EPYC).", "r²SCAN single point, 4 runs (36 atoms): from 36 s (12 k-points, spin-polarised) to 89 s (18 k-points, spin-polarised) on 4 vCPUs, summing to 3.5 min.", "r²SCAN single point, 40 runs (spin-polarised): from 22 s to 3.3 min (both of those: 36 atoms, 50 k-points, light settings) on 16 vCPUs, summing to 56 min.", "r²SCAN relaxation, 3 runs (36 atoms, spin-polarised): from 2.6 min (24 k-points, 7 steps) to 11 min (100 k-points, 10 steps) on 16 vCPUs, summing to 18 min.", "PBE0 single point, 4 runs (36 atoms, 12 k-points, spin-polarised): 5.0 to 6.9 min each on 16 vCPUs (AMD EPYC), summing to 23 min.", "PBEsol+U single point, 3 runs (36 atoms, 9 k-points, spin-polarised): 17 to 28 s each on 4 vCPUs (AMD EPYC), summing to 66 s.", "PBEsol+U search for the lowest filling of the orbitals (36 atoms, 9 k-points, spin-polarised, light settings): 74 s on 4 vCPUs (AMD EPYC).", "PBE0 relaxation, 2 runs (36 atoms, 12 k-points, spin-polarised): 22 min (8 steps) and 25 min (6 steps) on 16 vCPUs.", "r²SCAN single point with band energies, 3 runs (36 atoms, 100 k-points, spin-polarised): from 52 s (bands at 25 k-points) to 92 s (bands at 64 k-points) on 16 vCPUs (AMD EPYC), summing to 3.3 min.", "PBE0 single point with band energies (36 atoms, 18 k-points, bands at 2 k-points, spin-polarised): 8.3 min on 16 vCPUs (AMD EPYC).", "Together these used 42 vCPU-hours."]}}